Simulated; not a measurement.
{"formula": "Li2CaP2O7", "space_group": "R32", "property": "orbital make-up of the electronic states", "method": {"name": "r²SCAN, with Löwdin's projections of the states", "program": "our DFT code", "known_error": "In our tests on 61 crystals, our DFT code and VASP agreed within 0.05 eV on a centre and 1 point on a share nine times in ten, but another choice of orbitals often changes a share by 10 to 60% of itself, and typically moves a centre by 0.1 eV, or by 0.3 for an early metal's d and 0.7 for a metal's p."}, "notes": ["Our DFT code projects the states on free atoms' orbitals, made orthogonal by Löwdin's method, and our own script averages over energy, so counts and shares are approximate.", "A shell's centre is the mean energy of the middle 80% of its filled states, over all its element's atoms, and its marks are the means around their 10% and 90% points. Its count includes its share of the bonds, so a formally empty shell has one too.", "What a shell has below the lowest energy that is counted, as in the 2s bands of N, O and F, is left out, so its count can be short.", "Energies are from the valence-band top, and states are counted down to −12 eV. A shell may have gaps between its marks, so its centre is a mean and needn't be a level. Weight in a distant band can pull a mark far out, and the centre too.", "The shares of the highest filled and the lowest empty state are means over any states that are degenerate with them. Those within 0.3 eV can differ, since a flatter band nearby can outweigh that state.", "The empty d shell of Ca is projected on for the shares, and not for the counts.", "The d shell of Ca is wide enough to take in part of the neighbours' states, so its weight in the filled states can be too high.", "The remaining notes are on the crystal's structure and ground state.", "The gap in r²SCAN is typically 20 to 30% too narrow, by our tests."], "caution": "Some of these results are doubtful; see the notes after them.", "values": {"filled_shells": {"P 3p": {"electrons_per_atom": 1.1, "centre_eV": -4.85, "lower_mark_eV": -9.1, "upper_mark_eV": -2.3}, "O 2p": {"electrons_per_atom": 5.1, "centre_eV": -2.42, "lower_mark_eV": -5.8, "upper_mark_eV": -0.3}}, "shares_within_0.3_eV_of_the_valence_band_top_percent": {"O 2p": 98, "the rest": 1}, "shares_within_0.3_eV_of_the_conduction_band_bottom_percent": {"O 2p": 2, "the rest": 98}, "shares_of_the_highest_filled_state_percent": {"O 2p": 99, "the rest": 1}, "shares_of_the_lowest_empty_state_percent": {"the rest": 100}}, "structure": {"cell": {"a": 5.127, "c": 21.018}, "sites": [["Li", "6c", 0, 0, 0.2468], ["Ca", "3a", 0, 0, 0], ["P", "6c", 0, 0, 0.4244], ["O", "3b", 0, 0, 0.5], ["O", "18f", 0.0034, 0.2864, 0.4042]], "relaxed_in": "r²SCAN", "starting_structure": "a calculated one from the Alexandria database"}, "ground_state": {"method": "r²SCAN", "program": "our DFT code", "energy_above_hull_meV_per_atom": 58, "magnetic_order": "none"}, "notes_on_the_results": {"notes": ["The rest of the states lies in shells that aren't named, such as most elements' outer s, or in no orbital, as between the atoms. At the conduction-band bottom it is so large that the named shells are a poor description. Most metals' empty p shells aren't projected on, so their neighbours' counts and shares take in part of that weight."]}, "run_times": {"this_property": ["Our DFT code, r²SCAN single point with density of states, 2 runs (12 atoms, 6×6×6 k-mesh, 13×13×13 k-mesh for the density of states): 22 to 36 s each on 16 vCPUs (Intel Xeon).", "Of these, the runs added for the analysis of the shells (methods run: r²SCAN) used 5.9 vCPU-minutes.", "Of these, the runs added for the analysis of the band edges (methods run: r²SCAN) used 9.6 vCPU-minutes.", "A calculation may also rest on runs that weren't added for it."]}}